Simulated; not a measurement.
{"formula": "ZnC4N6", "space_group": "Pnma", "property": "infrared spectrum", "method": {"name": "r²SCAN+rVV10, from the harmonic vibrations at Γ and the Born charges, with the response to a field in r²SCAN", "program": "dft", "known_error": "In our tests of r²SCAN on 200 measured infrared and Raman lines of 41 crystals, half of the frequencies were within 1.6% and nine in ten within 7%, soft ones worst, but no intensity was compared with a measurement."}, "notes": ["By symmetry, the optical modes are 20Ag + 13B1g + 20B2g + 13B3g, seen in Raman spectra alone; 19B1u + 12B2u + 19B3u, seen in infrared spectra alone; and 13Au, seen in neither.", "The lines are at their harmonic, transverse frequencies, and a negative one is imaginary. Stability away from Γ wasn't calculated. Only some are described one by one, mostly the strongest. Intensities are areas, averaged over directions and for a mole of the formula as it's written. A relative one has the largest as 100, and is null where symmetry forbids the line. Brackets give the direction of the field that is absorbed. Only the main shares of the kinetic energy are given. A line with no motion named may still stretch bonds.", "The remaining notes are on the crystal's structure and ground state.", "The gap in r²SCAN+rVV10 is typically 20 to 30% too narrow, by our tests."], "caution": "Some of these results are doubtful; see the notes after them.", "structure": {"cell": {"a": 7.659, "b": 7.6, "c": 11.332}, "sites": [["Zn", "4c", 0.2163, 0.25, 0.1558], ["C", "4c", 0.0643, 0.25, 0.478], ["C", "4c", 0.3627, 0.25, 0.4724], ["C", "8d", 0.2258, 0.1007, 0.7755], ["N", "4c", 0.0042, 0.25, 0.0649], ["N", "4c", 0.1612, 0.25, 0.8039], ["N", "4c", 0.2155, 0.25, 0.5259], ["N", "4c", 0.4188, 0.25, 0.0525], ["N", "8d", 0.2261, 0.0425, 0.2569]], "relaxed_in": "r²SCAN+rVV10", "starting_structure": "a measured one from the Crystallography Open Database"}, "values": {"infrared_active_lines": 50, "strongest_line_cm-1": 2267, "its_intensity_km_per_mol": 3921, "total_intensity_km_per_mol": 9329, "highest_polar_longitudinal_frequency_cm-1": 2369, "lines": [{"frequency_cm-1": -17, "symmetry": "B3g", "relative_intensity": null, "raman_active": true, "kinetic_energy": "N 61%, C 30%", "motion": "shifts C₂N₃ groups"}, {"frequency_cm-1": -15, "symmetry": "B1g", "relative_intensity": null, "raman_active": true, "kinetic_energy": "N 42%, Zn 39%, C 19%"}, {"frequency_cm-1": 343, "symmetry": "B2u (∥ b)", "relative_intensity": 3, "raman_active": false, "kinetic_energy": "N 46%, Zn 28%, C 26%", "motion": "stretches Zn–N"}, {"frequency_cm-1": 1476, "symmetry": "B2u (∥ b)", "relative_intensity": 3, "raman_active": false, "kinetic_energy": "N 99%", "motion": "stretches C–N antisymmetrically"}, {"frequency_cm-1": 1493, "symmetry": "B3u (∥ a)", "relative_intensity": 4, "raman_active": false, "kinetic_energy": "N 98%", "motion": "stretches C–N antisymmetrically"}, {"frequency_cm-1": 2267, "symmetry": "B2u (∥ b)", "relative_intensity": 100, "raman_active": false, "kinetic_energy": "C 65%, N 35%", "motion": "stretches C–N"}, {"frequency_cm-1": 2274, "symmetry": "B3u (∥ a)", "relative_intensity": 99, "raman_active": false, "kinetic_energy": "C 64%, N 36%", "motion": "stretches C–N"}, {"frequency_cm-1": 2332, "symmetry": "B3u (∥ a)", "relative_intensity": 3, "raman_active": false, "kinetic_energy": "C 67%, N 33%", "motion": "stretches C–N"}, {"frequency_cm-1": 2353, "symmetry": "B1u (∥ c)", "relative_intensity": 5, "raman_active": false, "kinetic_energy": "C 66%, N 34%", "motion": "stretches C–N"}, {"frequency_cm-1": 2355, "symmetry": "B3u (∥ a)", "relative_intensity": 0, "raman_active": false, "kinetic_energy": "C 66%, N 34%", "motion": "stretches C–N"}], "all_absorbing_lines_cm-1": [27, 45, 60, 65, 76, 80, 103, 103, 127, 138, 150, 168, 182, 212, 221, 225, 230, 237, 244, 282, 284, 343, 352, 352, 501, 514, 514, 515, 521, 527, 529, 552, 654, 655, 662, 667, 998, 1001, 1003, 1005, 1476, 1493, 1493, 2267, 2274, 2278, 2328, 2332, 2353, 2355], "their_relative_intensities": [0, 0, 0, 0, 0, 0, 0, 0, 0, 0, 1, 2, 0, 0, 0, 1, 0, 0, 0, 1, 1, 3, 0, 3, 2, 0, 0, 0, 1, 0, 1, 0, 1, 2, 0, 0, 0, 0, 0, 0, 3, 4, 0, 100, 99, 0, 2, 3, 5, 1]}, "ground_state": {"method": "r²SCAN+rVV10", "program": "dft", "energy_above_hull_meV_per_atom": 293, "magnetic_order": "none"}, "notes_on_the_results": {"notes": ["The second strongest line, at 2274 cm⁻¹, is 99% as strong as the strongest, so a small error could make them change places.", "The Born charges, as means over directions and each element's atoms, are 2.38 for Zn, 1.51 for C and −1.40 for N.", "The lowest vibration at Γ, at 17i cm⁻¹, is too near zero to tell whether the crystal would distort."]}, "run_times": {"this_property": ["r²SCAN+rVV10 finite-difference Γ-point phonons with their ground state (44 atoms, 18 k-points): 28 min on 16 vCPUs (AMD EPYC).", "r²SCAN DFPT permittivity and Born charges with their ground state (44 atoms, 18 k-points, 32-point k-mesh for the field's response in a reduced basis): 4.0 min on 16 vCPUs (AMD EPYC).", "Together these used 8.6 vCPU-hours."]}}